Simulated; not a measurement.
{"formula": "Pb2ZrTiO6", "space_group": "Cm", "property": "relaxed structure and formation energy", "method": {"name": "r²SCAN", "program": "dft", "known_error": "On oxides and halides in our tests, it missed measured formation enthalpies by 0.07 eV per atom and volumes by 1% on average. Its competing phases and elements may have used any of our builds. Put on one zero, their energies agreed within 0.13 meV per atom in nine of ten, but about one magnetic run in fifty ended in another state."}, "notes": ["The values with spin–orbit coupling rest on a further run, with no atom moved. All the others leave it out. In our tests on four compounds of Pb, formation energies lay 0.12 eV per atom below measured enthalpies on average without the coupling, and 0.03 below with it.", "The hull is built from a list of measured and predicted phases of these elements, in the same method. Most of those were relaxed by a learned potential and then loosely by DFT, which in a few left the potential's cell as it was.", "In our tests the cohesive energies of 22 transition metals missed by 0.4 eV per atom on average, and a compound carries its elements' errors in proportion.", "Without spin–orbit coupling, which lowers free atoms of Tl, Pb, Bi and Po, the cohesive energy is too high.", "A label such as Pb1 counts that element's sites, in the structure's order.", "The formation energy is relative to fcc Pb, ω-Zr (lower in r²SCAN than its usual form), ω-Ti (lower in r²SCAN than its usual form) and O₂ molecules.", "The relaxed crystal is itself among the listed phases, one from the Materials Project.", "In a wide-gap oxide of Ti, V, Nb, Ta, Mo or W, the gap in r²SCAN is typically 0 to 15% below the measured edge of absorption, by our tests.", "With spin–orbit coupling a gap in r²SCAN is usually too narrow, so it needn't be nearer the real one than the gap without."], "structure": {"cell": {"a": 5.962, "b": 5.804, "c": 7.983, "beta": 90.44}, "sites": [["Pb", "2a", 0, 0, 0], ["Pb", "2a", 0.001, 0, 0.5207], ["Zr", "2a", 0.4454, 0, 0.2727], ["Ti", "2a", 0.4693, 0, 0.7731], ["O", "2a", 0.3984, 0, 0.0136], ["O", "2a", 0.4001, 0, 0.5399], ["O", "4b", 0.1559, 0.2506, 0.7797], ["O", "4b", 0.1641, 0.2363, 0.2844]], "relaxed_in": "r²SCAN", "before_relaxation": {"source": "a calculated one from the Materials Project", "space_group": "P1", "cell": {"a": 4.166, "b": 4.23, "c": 8.111, "alpha": 89.2, "beta": 89.54, "gamma": 88.74}, "sites": [["Pb", "1a", 0, 0, 0], ["Pb", "1a", 0.004, 0.0019, 0.476], ["Zr", "1a", 0.5482, 0.557, 0.757], ["Ti", "1a", 0.5218, 0.5336, 0.2574], ["O", "1a", 0.0595, 0.6046, 0.7776], ["O", "1a", 0.0789, 0.5995, 0.2687], ["O", "1a", 0.5751, 0.1041, 0.269], ["O", "1a", 0.578, 0.0775, 0.7773], ["O", "1a", 0.5808, 0.6051, 0.0285], ["O", "1a", 0.5828, 0.6096, 0.5016]]}}, "values": {"formation_energy_eV_per_atom": -2.615, "energy_above_hull_meV_per_atom": 29, "cohesive_energy_eV_per_atom": 5.92, "band_gap_eV": 3.21, "gap_is_direct": true, "least_direct_gap_eV": 3.21, "density_g_per_cm3": 7.81, "volume_Å3_per_atom": 13.81, "magnetic_order": "none", "formation_energy_with_spin_orbit_eV_per_atom": -2.552, "band_gap_with_spin_orbit_eV": 3.0, "least_direct_gap_with_spin_orbit_eV": 3.0, "dimensions_of_bonding": 3, "is_polar": true, "nearest_neighbours_Å": {"Ti–O": 1.83, "Zr–O": 2.01, "Pb–O": 2.38}, "neighbours": {"Pb1": "7 O (3 at 2.38 to 2.47 and 4 at 2.82 to 2.97 Å) [2 more O at 3.06 Å]", "Pb2": "7 O at 2.38 to 2.97 Å [2 more O at 3.14 Å]", "Zr": "6 O at 2.01 to 2.17 Å [ZrO₆ octahedron, angles 78 to 99°]", "Ti": "6 O (4 at 1.83 to 1.97 and 2 at 2.37 Å) [TiO₆ octahedron, uneven bonds, angles 76 to 105°]", "O1 and O2": "1 Ti at 1.90 to 1.97 Å, 1 Zr at 2.08 to 2.15 Å and 3 Pb (1 at 2.38 and 2 at 2.97 Å)", "O3": "2 Ti at 1.83 and 2.37 Å and 2 Pb at 2.47 and 2.69 Å", "O4": "2 Zr at 2.01 and 2.17 Å (168° apart) and 2 Pb at 2.53 and 2.82 Å"}, "shortest_distances_of_other_pairs_Å": {"Pb–Zr": 3.32, "Pb–Ti": 3.34, "Pb–Pb": 3.83, "Zr–Ti": 3.99}, "lowest_mixture_of_other_formulas": [{"formula": "PbTiO3", "space_group": "P4mm", "share_of_atoms": 0.5, "formation_energy_eV_per_atom": -2.544, "structure_is_from": "the Materials Project"}, {"formula": "ZrO2", "space_group": "P2_1/c", "share_of_atoms": 0.3, "formation_energy_eV_per_atom": -3.742, "structure_is_from": "the Materials Project"}, {"formula": "PbO", "space_group": "P4/nmm", "share_of_atoms": 0.2, "formation_energy_eV_per_atom": -1.248, "structure_is_from": "the Materials Project"}], "energy_above_that_mixture_meV_per_atom": 29}, "notes_on_the_results": {"notes": ["DFT reaches this structure both by itself and after a learned potential has taken the relaxation's first steps. No distortion of lower symmetry was looked for, except any that an order of spins or orbitals brings, so the crystal may be unstable against one.", "The crystal's relaxation began in space group P1 with 10 atoms in the primitive cell, and ended within 0.03 Å of the higher symmetry of space group Cm.", "Through its 7 O, each Pb shares faces with 1 Zr and 1 Ti, edges with 2 Pb, 2 Zr and 2 Ti, and corners with 6 Pb. Through its 6 O, Zr shares faces with 2 Pb, edges with 4 Pb, and corners with 4 Zr (Zr–O–Zr 168°) and 2 Ti. Through its 6 O, Ti shares faces with 2 Pb, edges with 4 Pb, and corners with 2 Zr and 4 Ti (Ti–O–Ti 165°).", "Another structure of this formula, one from the Materials Project in space group P4mm, lies 8 meV per atom below the crystal. That structure has a formation energy of −2.623 eV per atom and 13.8 Å³ per atom, and is listed with 10 atoms in its primitive cell. On its own mesh of k-points, that structure's gap is 2.8 eV in r²SCAN.", "No moments survive from a start with parallel spins.", "The band gap is direct, at Γ."]}, "run_times": {"relaxation_and_ground_state": ["The learned potential PET-MAD, first guess at the structure, which DFT may not use (10 atoms): 13 s on 4 vCPUs (AMD EPYC).", "r²SCAN single point, 3 runs (10 atoms): from 9 s (48 k-points) to 15 s (64 k-points, spin-polarised) on 4 vCPUs (AMD EPYC), summing to 36 s.", "r²SCAN relaxation, 2 runs (10 atoms): 10 s (288 k-points, 2 steps) and 16 s (64 k-points, 9 steps) on 16 vCPUs (AMD EPYC).", "r²SCAN relaxation (10 atoms, 48 k-points, 6 steps): 11 s on 4 vCPUs (AMD EPYC).", "r²SCAN single point with band energies (10 atoms, 64 k-points, bands at 214 k-points): 15 s on 16 vCPUs (AMD EPYC).", "r²SCAN single point with band energies (10 atoms, 64 k-points, bands at 7 k-points): 10 s on 4 vCPUs (AMD EPYC).", "r²SCAN+SOC single point with band energies, 2 runs (10 atoms, 48 k-points): 11 s (bands at 12 k-points) and 12 s (with a search for the band edges over many further k-points) on 16 vCPUs (AMD EPYC).", "Together these used 22 vCPU-minutes."]}}